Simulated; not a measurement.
{"reaction": "Ru(iPr-amd)2(CO)2 + NH3 → Ru(NH2)(iPr-amd)(CO)2 + HiPr-amd", "what": "Exchange of iPr-amd in dicarbonylbis(N,N'-diisopropylacetamidinato)ruthenium with NH3, in the gas", "ligands": {"iPr-amd": "N,N'-diisopropylacetamidinato", "CO": "carbonyl", "NH2": "amido"}, "about": "Each species is calculated as one uncharged molecule in vacuum, in its lowest form found, whatever its form in a real solid, liquid or vapour. Molecules are chosen to fill series, and some have never been made.", "series": ["Exchange of X in Ru(CO)2X2 with NH3, in the gas"], "method": {"program": "The DFT code, in Gaussian basis sets, with all electrons and scalar relativity (X2C).", "structures": "Shapes, conformers and spins were searched with the learned potential OrbMol-v2. The lowest few of each spin were then relaxed in PBE0-D3(BJ), which also gave the harmonic vibrations. That used x2c-TZVPPall on C and H, and the energies' basis on other atoms.", "energies": "Single points on those structures, each with a search for lower electronic states, in x2c-TZVPPall (quadruple zeta from K on) with added diffuse functions, and with no counterpoise correction. Open shells are unrestricted, and so is a singlet where that lowers it. Each species has the spin that is lowest in ωB97M-V, which is the main method. ωB97M(2) is a double hybrid. Its second-order term can fail badly for a partly filled d shell, above all in the first row.", "thermal_terms": "An ideal gas at 1 bar, of rigid rotors with PBE0-D3(BJ)'s unscaled harmonic vibrations. The entropy of modes under about 100 cm⁻¹ is damped by Grimme's formula. Only one conformer counts, so entropies and free energies of floppy molecules are rough. All the methods share these terms, and the spin–orbit shift.", "charges_and_bond_orders": "Intrinsic charges and spin populations come from the DFT code's own form of intrinsic atomic orbitals, and bond orders are Wiberg–Mayer indices in similar orbitals.", "spin_orbit_coupling": "Its shift is that of self-consistent two-component PBE0, in a triple-zeta basis with spin–orbit core potentials on heavy atoms. A light degenerate radical has its first-order lowering instead, and a free F, Cl or Br atom has its hydride's shift plus that lowering (an atom's from the DFT code's built-in PBE atom)."}, "check_against_measurements": "This reaction counts as unchecked, as the check had too few cases like it. On 30 measured exchange enthalpies (nearly all the mean, per ligand, of replacing all of a centre's halides, methyls or hydrides with HF or water), ωB97M-V is off by a mean of 5 kJ/mol (11%), and passes the marks that were set beforehand.", "check_of_the_search": "Of 139 random reactions that were searched again, with 2.5 times the effort and other random starts, 0 of 263 species and 2 of 32 saddles came out over 4 kJ/mol lower. The largest fall in a barrier was 41 kJ/mol (13%). The reaction enthalpies moved by a mean of 0.1 kJ/mol (0.04%). That leaves out 1 whose repeat hadn't ended.", "products_less_reactants": {"enthalpy_at_298_K_kJ_per_mol": {"ωB97M-V": 141.7, "PBE0-D3(BJ)": 127.4, "r²SCAN-D4": 124.2, "ωB97M(2)": 148.8}, "agreement": "The 4 values agree on its sign. They span 25 kJ/mol, or 17% of ωB97M-V's.", "its_parts_kJ_per_mol": {"ωB97M-V electronic energy": 139.8, "spin–orbit shift": 0.0, "PBE0-D3(BJ) zero-point energy": 5.6, "heating to 298 K": -3.7}, "PBE0-D3(BJ)_entropy_at_298_K_J_per_mol_K": 80, "ωB97M-V_Gibbs_energy_at_1_bar_kJ_per_mol": {"298 K": 118, "500 K": 100, "700 K": 83}, "D3(BJ)_dispersion's_part_of_PBE0's_value_kJ_per_mol": 38.8}, "barrier": {"path": "One step, in the reactant's spin, in which one molecule of the co-reactant binds to the centre, and passes a hydrogen to the leaving ligand's donor atom. No other mechanism was searched, and one may be faster. Any complex of the two reactants isn't calculated here. Where a Lewis acid meets a base such as NH3 or H2O, the barrier from their complex can be higher by 100 kJ/mol or more.", "search": "It's the lowest found in 48 tries with the learned potential OrbMol-v2, refined in PBE0-D3(BJ). Only the potential's own saddle, which lies close by, was followed downhill to both sides.", "check_against_measurements": "This kind of step is unchecked, as the check had no such case. A check on 9 measured activation energies (of β-hydride elimination from alkyls of B, Al and Ga, and of the decay of SiH4, Si2H6 and GeH4) missed its marks, as only 5 gave a saddle in PBE0. With ωB97M-V added for such saddles, 9 of the same cases give one, and ωB97M-V is off by a mean of 10 kJ/mol (6.3%), and most on Si2H6, whose saddle lies under its products. Its changes between like molecules are 83% off, and too few are clear for a verdict.", "notes": ["In enthalpy the saddle lies below the separate products, so parting those takes more than this barrier."], "from_the_separate_reactants_to_the_saddle_without_tunnelling": {"enthalpy_at_298_K_kJ_per_mol": {"ωB97M-V": 21.1, "PBE0-D3(BJ)": 13.8, "r²SCAN-D4": 8.9, "ωB97M(2)": 23.3}, "agreement": "The 4 values agree on its sign. They span 14 kJ/mol, or 68% of ωB97M-V's.", "its_parts_kJ_per_mol": {"ωB97M-V electronic energy": 25.9, "spin–orbit shift": 0.0, "PBE0-D3(BJ) zero-point energy": 2.3, "heating to 298 K": -7.1}, "PBE0-D3(BJ)_entropy_at_298_K_J_per_mol_K": -171, "ωB97M-V_Gibbs_energy_at_1_bar_kJ_per_mol": {"298 K": 72, "500 K": 105, "700 K": 137}, "D3(BJ)_dispersion's_part_of_PBE0's_value_kJ_per_mol": -11.4}, "saddle_in_PBE0-D3(BJ)": {"imaginary_wavenumber_cm⁻¹": 753, "breaking": [{"bond": "N–H", "length_Å": 1.306, "order": 0.41}, {"bond": "Ru–N", "length_Å": 3.301, "order": 0.0}], "forming": [{"bond": "N–H", "length_Å": 1.222, "order": 0.47}, {"bond": "Ru–N", "length_Å": 2.112, "order": 0.44}], "moving_hydrogen's_intrinsic_charge_e": 0.29, "centre's_intrinsic_charge_e": 0.81, "atoms_Å": "Ru 0.000 0.000 0.000; C -5.035 -2.060 -1.425; C -4.537 -1.154 -0.304; C -5.039 0.268 -0.514; N -3.096 -1.122 -0.230; C -2.332 -2.050 0.308; C -2.990 -3.286 0.879; N -1.014 -1.897 0.368; C -0.243 -3.062 0.811; C 0.139 -2.991 2.284; C 0.964 -3.353 -0.070; H -4.643 -1.712 -2.384; H -6.127 -2.055 -1.478; H -4.706 -3.090 -1.285; H -4.966 -1.507 0.644; H -6.129 0.289 -0.551; H -4.707 0.922 0.294; H -4.656 0.674 -1.453; H -2.892 -4.132 0.196; H -2.552 -3.573 1.832; H -4.051 -3.116 1.034; H -0.872 -3.946 0.695; H 0.662 -3.901 2.586; H 0.796 -2.148 2.491; H -0.745 -2.881 2.915; H 1.761 -2.620 0.043; H 1.378 -4.327 0.199; H 0.675 -3.386 -1.121; C -0.316 0.851 3.951; C -1.361 1.187 2.893; C -2.485 0.169 2.906; N -0.770 1.265 1.579; C -0.082 2.309 1.143; C -0.041 3.662 1.784; N 0.581 1.998 0.049; C 1.428 2.866 -0.723; C 2.857 2.342 -0.743; C 0.892 3.034 -2.139; H -0.763 0.807 4.947; H 0.134 -0.120 3.735; H 0.483 1.595 3.966; H -1.801 2.161 3.148; H -3.234 0.404 2.150; H -2.090 -0.823 2.685; H -2.966 0.142 3.885; H 0.948 3.854 2.206; H -0.244 4.442 1.050; H -0.773 3.745 2.583; H 1.439 3.852 -0.245; H 3.508 3.013 -1.306; H 2.894 1.359 -1.217; H 3.250 2.242 0.270; H 0.859 2.069 -2.648; H -0.118 3.447 -2.129; H 1.534 3.701 -2.719; C 0.792 -0.607 -1.550; O 1.292 -0.912 -2.536; C 1.526 -0.377 1.011; O 2.519 -0.450 1.576; N -1.641 0.728 -1.112; H -2.499 -0.171 -0.712; H -1.497 0.769 -2.112; H -1.820 1.673 -0.796"}}, "repeat_with_ωB97M-V's_structures": {"reaction": {"enthalpy_at_298_K_kJ_per_mol": {"ωB97M-V": 139.9, "PBE0-D3(BJ)": 129.2, "r²SCAN-D4": 123.0, "ωB97M(2)": 145.9}, "change_from_the_first_kJ_per_mol": {"ωB97M-V electronic energy": -0.8, "zero-point energy": -1.3}}}, "rates": {"method": "Transition-state theory for this one path, with no tunnelling or recrossing, for a free precursor molecule in 100 Pa of the co-reactant. It's capped where the step or its reverse would outrun the collisions of hard spheres 5 Å across. Where the two bind by over about 90 kJ/mol, most of the precursor can be held as their complex, and reacts more slowly than this. It's the forward rate alone, in the high-pressure limit, so a small molecule at a reactor's pressure can be far slower, and a surface far faster. The rates aren't checked against measurements, and an error of 10 kJ/mol changes one 8-fold at 300 °C. The methods share their entropies, whose error can be tenfold too, and isn't in the spread.", "200 °C": {"log10_of_the_rate_per_s": {"ωB97M-V": -4.7, "PBE0-D3(BJ)": -3.2, "r²SCAN-D4": -2.8, "ωB97M(2)": -5.5}, "spread_across_methods_in_powers_of_ten": 2.7, "in_ωB97M-V": {"set_by": "the products' parting", "ΔH_kJ_per_mol": 141, "log10_of_the_prefactor_of_exp(−ΔH/RT)_per_s": 10.8}}, "300 °C": {"log10_of_the_rate_per_s": {"ωB97M-V": -2.0, "PBE0-D3(BJ)": -0.7, "r²SCAN-D4": -0.4, "ωB97M(2)": -2.7}, "spread_across_methods_in_powers_of_ten": 2.2, "in_ωB97M-V": {"set_by": "the products' parting", "ΔH_kJ_per_mol": 140, "log10_of_the_prefactor_of_exp(−ΔH/RT)_per_s": 10.8}}, "400 °C": {"log10_of_the_rate_per_s": {"ωB97M-V": -0.1, "PBE0-D3(BJ)": 0.4, "r²SCAN-D4": 0.8, "ωB97M(2)": -0.6}, "spread_across_methods_in_powers_of_ten": 1.4, "in_ωB97M-V": {"set_by": "the saddle", "ΔH_kJ_per_mol": 22, "log10_of_the_prefactor_of_exp(−ΔH/RT)_per_s": 1.6}}}, "species": [{"species": "Ru(iPr-amd)2(CO)2", "name": "dicarbonylbis(N,N'-diisopropylacetamidinato)ruthenium", "formula": "C18H34N4O2Ru", "spin": "singlet", "spins_tried": ["singlet", "triplet", "quintet"], "starts_relaxed": {"by the learned potential": 62, "by DFT, until clearly higher": 5}, "in_PBE0-D3(BJ)": {"bonds_to_the_centre": [{"ligand": "iPr-amd", "count": 2, "binds": "by 2 of its 2 possible donor atoms", "distances_Å": {"Ru–N": [2.091, 2.142]}, "sum_of_those_bonds'_orders": 0.82, "ligand's_intrinsic_charge_e": -0.32}, {"ligand": "CO", "count": 2, "distances_Å": {"Ru–C": 1.853}, "bond_order": 1.09, "relaxed_force_constant_N_per_m": 330, "ligand's_intrinsic_charge_e": -0.09}], "angles_degrees": {"C–Ru–C": [90], "C–Ru–N": [93, 104, 165], "N–Ru–N": [62, 88, 100, 156]}, "centre's_charge_e": {"intrinsic": 0.81, "Bader": 1.22}, "dipole_moment_D": 3.11, "highest_filled_level_eV": -5.5, "orbital_gap_eV": 5.19, "zero_point_energy_kJ_per_mol": 1333.4, "entropy_at_298_K_J_per_mol_K": 803, "strongest_harmonic_infrared_bands_[cm⁻¹,km/mol]": [[1567, 206], [1607, 686], [2046, 759], [2113, 615], [3130, 301]], "atoms_Å": "Ru 0.000 0.000 0.000; C -2.827 -1.920 -1.624; C -2.744 -1.820 -0.106; C -3.722 -0.783 0.422; N -1.403 -1.517 0.321; C -0.520 -2.402 0.756; C -0.874 -3.810 1.119; N 0.676 -1.858 0.822; C 1.902 -2.516 1.184; C 2.702 -1.655 2.150; C 2.717 -2.844 -0.061; H -2.570 -0.962 -2.080; H -3.837 -2.187 -1.944; H -2.133 -2.671 -2.007; H -3.028 -2.793 0.313; H -4.740 -1.012 0.102; H -3.702 -0.746 1.512; H -3.465 0.208 0.043; H -0.045 -4.322 1.600; H -1.726 -3.823 1.800; H -1.152 -4.376 0.228; H 1.672 -3.460 1.694; H 3.633 -2.152 2.430; H 2.941 -0.700 1.681; H 2.128 -1.451 3.054; H 2.952 -1.927 -0.605; H 3.656 -3.336 0.201; H 2.157 -3.498 -0.731; C 2.019 2.958 -1.223; C 2.640 1.953 -0.260; C 3.558 0.993 -0.999; N 1.626 1.231 0.462; C 1.216 1.510 1.690; C 1.933 2.452 2.605; N 0.116 0.842 1.966; C -0.665 0.929 3.170; C -1.899 1.792 2.942; C -1.052 -0.461 3.653; H 2.790 3.531 -1.742; H 1.418 2.440 -1.973; H 1.366 3.656 -0.694; H 3.249 2.510 0.462; H 4.044 0.306 -0.306; H 2.988 0.403 -1.720; H 4.330 1.538 -1.546; H 1.853 3.477 2.237; H 1.527 2.421 3.612; H 2.993 2.199 2.654; H -0.066 1.399 3.959; H -2.506 1.859 3.848; H -2.514 1.363 2.149; H -1.616 2.802 2.639; H -1.642 -0.966 2.887; H -0.166 -1.065 3.847; H -1.643 -0.400 4.569; C -1.019 1.411 -0.635; O -1.684 2.254 -1.035; C 0.346 -0.544 -1.737; O 0.592 -0.847 -2.813"}}, {"species": "NH3", "name": "ammonia", "formula": "H3N", "smiles": "N", "spin": "singlet"}, {"species": "Ru(NH2)(iPr-amd)(CO)2", "name": "amidodicarbonyl(N,N'-diisopropylacetamidinato)ruthenium", "formula": "C10H19N3O2Ru", "spin": "singlet", "spins_tried": ["singlet", "triplet", "quintet"], "starts_relaxed": {"by the learned potential": 46, "by DFT, until clearly higher": 8}, "in_PBE0-D3(BJ)": {"bonds_to_the_centre": [{"ligand": "NH2", "count": 1, "distances_Å": {"Ru–N": 1.942}, "bond_order": 0.81, "relaxed_force_constant_N_per_m": 286, "ligand's_intrinsic_charge_e": -0.35}, {"ligand": "iPr-amd", "count": 1, "binds": "by 2 of its 2 possible donor atoms", "distances_Å": {"Ru–N": [2.122, 2.144]}, "sum_of_those_bonds'_orders": 0.8, "ligand's_intrinsic_charge_e": -0.32}, {"ligand": "CO", "count": 1, "distances_Å": {"Ru–C": 1.862}, "bond_order": 1.06, "relaxed_force_constant_N_per_m": 323, "ligand's_intrinsic_charge_e": -0.08}, {"ligand": "CO", "count": 1, "distances_Å": {"Ru–C": 1.816}, "bond_order": 1.22, "relaxed_force_constant_N_per_m": 333, "ligand's_intrinsic_charge_e": -0.06}], "angles_degrees": {"C–Ru–C": [89], "C–Ru–N": [90, 92, 96, 106, 122, 166], "N–Ru–N": [61, 96, 143]}, "centre's_charge_e": {"intrinsic": 0.8, "Bader": 1.16}, "dipole_moment_D": 3.51, "highest_filled_level_eV": -5.73, "orbital_gap_eV": 4.24, "zero_point_energy_kJ_per_mol": 760.2, "entropy_at_298_K_J_per_mol_K": 608, "strongest_harmonic_infrared_bands_[cm⁻¹,km/mol]": [[1574, 318], [1589, 175], [2049, 896], [2118, 740], [3132, 108]], "atoms_Å": "Ru 0.000 0.000 0.000; N -1.670 -0.791 -0.600; H -2.127 -0.625 -1.484; H -1.983 -1.680 -0.234; C -0.082 -3.364 1.593; C -0.382 -2.204 2.529; C -1.855 -2.163 2.920; N 0.029 -0.968 1.912; C 0.602 0.058 2.523; C 0.832 0.192 3.994; N 0.933 0.979 1.636; C 1.396 2.311 1.924; C 2.534 2.676 0.985; C 0.258 3.319 1.829; H -0.380 -4.313 2.041; H -0.617 -3.248 0.649; H 0.984 -3.407 1.364; H 0.206 -2.366 3.441; H -2.043 -1.359 3.633; H -2.477 -1.976 2.042; H -2.169 -3.106 3.373; H 1.875 0.437 4.199; H 0.216 0.997 4.399; H 0.581 -0.724 4.521; H 1.784 2.327 2.950; H 2.916 3.675 1.205; H 2.187 2.667 -0.050; H 3.353 1.961 1.072; H -0.155 3.324 0.818; H -0.547 3.067 2.521; H 0.608 4.328 2.058; C 0.019 1.223 -1.404; O 0.060 1.998 -2.244; C 1.618 -0.615 -0.548; O 2.592 -1.078 -0.941"}}, {"species": "HiPr-amd", "name": "N,N'-diisopropylacetamidine", "formula": "C8H18N2", "smiles": "CC(=NC(C)C)NC(C)C", "spin": "singlet"}], "run_times": ["search over shapes, conformers and spins, with the learned potential OrbMol-v2, 4 runs (4 to 59 atoms): 11 to 1,757 s each on 4 vCPUs (AMD EPYC).", "PBE0-D3(BJ) relaxations and vibrations, in the DFT code (59 atoms): 2,837 s on 32 vCPUs (AMD EPYC).", "single points in four functionals, with PBE0's charges and bond orders, in the DFT code, 3 runs (59 to 63 atoms): 749 to 877 s each on 32 vCPUs (AMD EPYC, Intel Xeon).", "PBE0-D3(BJ) relaxations and vibrations, in the DFT code (4 atoms): 7 s on 4 vCPUs (AMD EPYC).", "single points in four functionals, with PBE0's charges and bond orders, in the DFT code, 2 runs (4 atoms): 7 to 15 s each on 4 vCPUs (AMD EPYC).", "PBE0-D3(BJ) relaxations and vibrations, in the DFT code, 2 runs (28 to 35 atoms): 95 to 1,860 s each on 16 vCPUs (AMD EPYC).", "single points in four functionals, with PBE0's charges and bond orders, in the DFT code, 4 runs (28 to 35 atoms): 60 to 1,179 s each on 16 vCPUs (AMD EPYC, Intel Xeon).", "PBE0 single points without and with spin–orbit coupling, in the DFT code, 2 runs (59 to 63 atoms): 60 to 61 s each on 32 vCPUs (AMD EPYC, Intel Xeon).", "PBE0 single points without and with spin–orbit coupling, in the DFT code (4 atoms): 3 s on 4 vCPUs (AMD EPYC).", "PBE0 single points without and with spin–orbit coupling, in the DFT code (35 atoms): 45 s on 16 vCPUs (AMD EPYC).", "PBE0 single points without and with spin–orbit coupling, in the DFT code (28 atoms): 14 s on 8 vCPUs (AMD EPYC).", "search for the saddle point, with the learned potential OrbMol-v2 (63 atoms): 8,719 s on 4 vCPUs (AMD EPYC).", "PBE0-D3(BJ) saddle search and vibrations, in the DFT code (63 atoms): 1,350 s on 32 vCPUs (AMD EPYC).", "ωB97M-V relaxation and vibrations, in the DFT code, 2 runs (35 to 59 atoms): 930 to 1,830 s each on 32 vCPUs (Intel Xeon).", "ωB97M-V relaxation and vibrations, in the DFT code (4 atoms): 12 s on 4 vCPUs (AMD EPYC).", "ωB97M-V relaxation and vibrations, in the DFT code (28 atoms): 154 s on 16 vCPUs (Intel Xeon)."]}